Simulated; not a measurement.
{"material": "NbCr₂ on SiGe(110)", "family": "metallic compounds on silicon and germanium", "design": {"semiconductor": "SiGe", "face": "(110)", "contact": "NbCr2"}, "name": "NbCr₂ on SiGe(110)", "semiconductor": "SiGe", "semiconductor_face": "(110)", "contact": "NbCr2", "contact_structure": "relaxed from COD 1524739", "contact_space_group": "Fd-3m", "spin": "none, so any magnetic order is left out", "terminating_element": null, "segregated_element": null, "method": "Periodic cells of alternating semiconductor and contact, each with two interfaces and its own orientation of the contact, which takes the strain. The learned potential PET-MAD chose each cell's endings and arrangement. Our DFT code then relaxed all but the semiconductor's middle in r²SCAN (PAW, 480 eV). A barrier joins r²SCAN's Fermi level to the bulk's HSE06 band edges through the electrostatic potential in that middle, with spin–orbit coupling in the valence edge. It and the interface energy are means of the cell's two interfaces. The interface energy is against the bulk semiconductor and the strained contact, whose strain energy is the learned potential's, at the chemical potentials given, which are in the middle of any range that is left free, and against the pure element for any added atoms. That with no reservoir has each cell at the potentials that favour it least, of those that the two crystals allow. A relaxation has settled once its forces are under 0.12 eV/Å and the next step promises under 0.03 eV, or once they are under 0.35 eV/Å and two steps have gained under 0.03 eV.", "check_against_measurements": {"summary": "This method failed its comparison with measurements on such contacts. Against published barriers of 12 compound contacts on Si and Ge, half of them sputtered nitrides and most with one reading, it was 0.30 eV off (root mean square). The difference between two contacts was 0.36 eV off, which is worse than the 0.26 eV of predicting none, and had the right sign in only 7 of 18 pairs that differ by 0.2 eV or more. Three of the nitrides, including the worst miss, had an amorphous layer at the interface, which the calculation lacks, but it fails without them too. SiGe and interface energies are unchecked. So these values are this method's, and aren't known to be a real contact's.", "properties": {}}, "notes": ["every interface is clean and at 0 K; the search lets the outer 3 to 4 Å of each crystal mix, which for a reactive metal can take up most or all of the contact, as that may be only 11 Å thick", "the search is short and can miss the lowest arrangement, and the barriers have no image lowering or band bending", "the k-mesh is shifted to leave out the zone's centre, so states at a band's very edge aren't sampled; a negative barrier means that the Fermi level lies in the band, and its size is rough", "VASP supplied the band edges' small steps from the k-mesh to the true extrema, and the spin–orbit shift", "SiGe is an ordered crystal, which stands for the alloy with equal parts"], "caution": "Some of these results are doubtful; see the notes after them.", "electron_barrier_eV": 0.61, "hole_barrier_eV": 0.42, "hse06_band_gap_eV": 1.03, "interface_energy_J_per_m2": 0.34, "interface_energy_with_no_reservoir_J_per_m2": 0.35, "values_are": "means over the cells", "cells_without_a_result": 0, "barrier_standard_error_eV": 0.14, "barrier_standard_error_is": "from the 0.14 eV by which such a contact's cells usually scatter", "chemical_potentials_against_the_elements_eV": {"Si": 0.01, "Ge": 0.01, "Nb": -0.04, "Cr": -0.01}, "cells": [{"contact_face": "(110)", "contact_strains_percent": [-1.8, -1.8], "area_angstrom2": 65.2, "formula": "Cr44Ge40Nb23Si39", "electron_barrier_eV": 0.61, "hole_barrier_eV": 0.42, "interface_energy_J_per_m2": 0.34, "rough_electron_barriers_at_the_semiconductors_upper_and_lower_faces_from_the_field_in_its_middle_eV": [0.68, 0.54], "k_mesh": [4, 4, 1], "largest_force_eV_per_angstrom": 0.116, "relaxation_settled": true, "thickest_mixed_layer_angstrom": 2.5, "contact_atoms": 67, "contact_atoms_over_3.6_angstrom_from_the_semiconductors": 36, "structure_from_the_learned_potential": {"lattice_angstrom": [[3.921, 5.545, 0.0], [-7.841, 5.545, 0.0], [3.618, -2.865, 38.824]], "species": ["Cr", "Nb", "Nb", "Cr", "Cr", "Cr", "Nb", "Nb", "Si", "Cr", "Cr", "Cr", "Ge", "Ge", "Nb", "Nb", "Cr", "Nb", "Cr", "Cr", "Si", "Cr", "Si", "Ge", "Ge", "Ge", "Si", "Si", "Ge", "Si", "Si", "Ge", "Si", "Si", "Ge", "Ge", "Si", "Si", "Si", "Ge", "Ge", "Ge", "Si", "Si", "Si", "Ge", "Ge", "Ge", "Si", "Si", "Si", "Ge", "Ge", "Ge", "Si", "Si", "Si", "Ge", "Ge", "Ge", "Si", "Si", "Si", "Ge", "Ge", "Ge", "Si", "Si", "Si", "Ge", "Ge", "Ge", "Si", "Si", "Si", "Ge", "Ge", "Ge", "Si", "Si", "Si", "Ge", "Ge", "Ge", "Si", "Ge", "Ge", "Ge", "Ge", "Si", "Si", "Ge", "Si", "Cr", "Ge", "Ge", "Si", "Si", "Cr", "Cr", "Nb", "Cr", "Cr", "Nb", "Nb", "Nb", "Cr", "Cr", "Cr", "Cr", "Nb", "Nb", "Nb", "Cr", "Nb", "Cr", "Cr", "Cr", "Cr", "Cr", "Cr", "Cr", "Nb", "Nb", "Nb", "Nb", "Cr", "Cr", "Cr", "Cr", "Cr", "Cr", "Cr", "Cr", "Nb", "Nb", "Nb", "Nb", "Cr", "Cr", "Cr", "Cr", "Cr", "Cr", "Cr", "Cr"], "cartesian_positions_angstrom": [[-3.757, 10.963, -15.038], [-2.302, 6.803, -15.043], [-1.279, 4.017, -15.04], [-1.821, 9.554, -15.007], [2.149, 6.795, -15.007], [0.184, 8.164, -14.984], [-5.218, 6.817, -15.016], [1.671, 4.036, -14.962], [0.165, 2.061, -13.81], [-3.854, 4.717, -13.755], [-3.717, 8.894, -13.722], [0.318, 6.19, -13.704], [-6.191, 5.437, -12.838], [-1.771, 5.399, -12.809], [2.79, 5.414, -12.511], [-1.38, 8.11, -12.49], [0.355, 4.113, -12.502], [-2.125, 2.723, -12.451], [-3.829, 6.697, -12.44], [-5.692, 8.1, -12.417], [-3.878, 4.35, -11.4], [0.295, 1.798, -11.357], [-3.697, 8.945, -11.3], [0.336, 6.273, -11.166], [-0.66, 3.927, -10.322], [-1.981, 7.272, -9.996], [-1.667, 1.505, -9.93], [-3.821, 10.955, -9.926], [-5.6, 7.172, -9.922], [-3.758, 5.7, -9.594], [-1.976, 2.606, -7.827], [-0.059, 4.03, -7.876], [-1.926, 8.414, -7.862], [2.02, 2.855, -7.864], [-3.879, 9.818, -7.804], [-3.835, 4.145, -7.769], [-3.892, 5.562, -5.854], [-7.813, 5.605, -5.842], [-0.048, 5.507, -5.937], [-1.951, 6.967, -5.918], [-5.839, 6.971, -5.909], [1.921, 6.863, -5.841], [-1.96, 8.317, -3.921], [-5.881, 8.317, -3.921], [-1.96, 2.772, -3.921], [-3.921, 4.158, -3.921], [-3.921, 9.703, -3.921], [0.0, 4.158, -3.921], [-3.921, 5.545, -1.96], [0.0, 0.0, -1.96], [0.0, 5.545, -1.96], [-1.96, 6.931, -1.96], [-5.881, 6.931, -1.96], [1.96, 6.931, -1.96], [-1.96, 8.317, 0.0], [-5.881, 8.317, 0.0], [-1.96, 2.772, 0.0], [-3.921, 4.158, 0.0], [-3.921, 9.703, 0.0], [0.0, 4.158, 0.0], [-3.921, 5.545, 1.96], [-7.841, 5.545, 1.96], [0.0, 5.545, 1.96], [-1.96, 6.931, 1.96], [-5.881, 6.931, 1.96], [1.96, 6.931, 1.96], [-1.96, 8.317, 3.921], [1.96, 2.772, 3.921], [-1.96, 2.772, 3.921], [-3.921, 4.158, 3.921], [-3.921, 9.703, 3.921], [0.0, 4.158, 3.921], [-3.912, 5.531, 5.922], [-7.854, 5.546, 5.878], [-0.008, 5.524, 5.919], [-1.954, 6.933, 5.882], [-5.881, 6.906, 5.848], [1.945, 6.927, 5.877], [-5.876, 8.287, 7.786], [-1.965, 8.363, 7.81], [-1.99, 2.78, 7.831], [-3.947, 9.695, 7.821], [-0.004, 4.104, 7.884], [-3.924, 4.204, 7.958], [1.914, 6.902, 9.668], [-5.886, 6.896, 9.709], [-1.978, 7.001, 9.751], [-3.961, 11.005, 9.898], [0.011, 5.52, 9.939], [-3.909, 5.568, 10.005], [1.83, 2.942, 11.475], [-2.27, 2.55, 11.684], [-1.72, 8.192, 11.807], [2.452, 5.334, 11.898], [-3.994, 4.856, 12.404], [-0.198, 5.721, 12.532], [-4.021, 8.743, 12.695], [-0.069, 1.911, 12.724], [-0.112, 8.063, 13.666], [-2.019, 9.535, 13.802], [-5.517, 6.714, 13.824], [-4.028, 10.864, 13.848], [1.762, 6.672, 13.857], [-1.636, 3.892, 13.857], [-2.536, 6.708, 13.868], [1.342, 3.916, 13.905], [-4.061, 4.606, 15.019], [-0.127, 5.994, 15.092], [-4.048, 8.762, 15.121], [-0.132, 1.852, 15.132], [-1.59, 8.089, 16.291], [-6.497, 5.313, 16.3], [-2.598, 2.528, 16.305], [-4.051, 6.689, 16.313], [2.32, 5.301, 16.349], [-2.108, 5.303, 16.308], [-6.006, 8.068, 16.357], [-0.145, 3.916, 16.355], [-0.137, 1.842, 17.606], [-4.053, 4.62, 17.551], [-0.14, 5.995, 17.578], [-4.043, 8.774, 17.595], [-5.523, 6.686, 18.819], [-1.617, 3.918, 18.816], [1.339, 3.925, 18.839], [-2.578, 6.698, 18.805], [1.82, 6.696, 18.826], [-2.084, 9.466, 18.811], [-0.136, 8.081, 18.81], [-4.049, 10.853, 18.829], [-0.141, 6.0, 20.063], [-4.051, 8.772, 20.065], [-4.054, 4.619, 20.057], [-0.134, 1.843, 20.078], [2.308, 5.303, 21.32], [-1.611, 8.071, 21.314], [-2.583, 2.541, 21.312], [-6.502, 5.314, 21.314], [-2.099, 5.315, 21.315], [-6.011, 8.075, 21.322], [-4.045, 6.7, 21.32], [-0.146, 3.915, 21.324], [-4.052, 4.619, 22.557], [-0.143, 1.827, 22.56], [-4.048, 8.787, 22.558], [-0.138, 5.995, 22.553]]}, "structure_relaxed_in_r2scan": {"lattice_angstrom": [[3.921, 5.545, 0.0], [-7.841, 5.545, 0.0], [3.64, -2.869, 38.802]], "species": ["Cr", "Nb", "Nb", "Cr", "Cr", "Cr", "Nb", "Nb", "Si", "Cr", "Cr", "Cr", "Ge", "Ge", "Nb", "Nb", "Cr", "Nb", "Cr", "Cr", "Si", "Cr", "Si", "Ge", "Ge", "Ge", "Si", "Si", "Ge", "Si", "Si", "Ge", "Si", "Si", "Ge", "Ge", "Si", "Si", "Si", "Ge", "Ge", "Ge", "Si", "Si", "Si", "Ge", "Ge", "Ge", "Si", "Si", "Si", "Ge", "Ge", "Ge", "Si", "Si", "Si", "Ge", "Ge", "Ge", "Si", "Si", "Si", "Ge", "Ge", "Ge", "Si", "Si", "Si", "Ge", "Ge", "Ge", "Si", "Si", "Si", "Ge", "Ge", "Ge", "Si", "Si", "Si", "Ge", "Ge", "Ge", "Si", "Ge", "Ge", "Ge", "Ge", "Si", "Si", "Ge", "Si", "Cr", "Ge", "Ge", "Si", "Si", "Cr", "Cr", "Nb", "Cr", "Cr", "Nb", "Nb", "Nb", "Cr", "Cr", "Cr", "Cr", "Nb", "Nb", "Nb", "Cr", "Nb", "Cr", "Cr", "Cr", "Cr", "Cr", "Cr", "Cr", "Nb", "Nb", "Nb", "Nb", "Cr", "Cr", "Cr", "Cr", "Cr", "Cr", "Cr", "Cr", "Nb", "Nb", "Nb", "Nb", "Cr", "Cr", "Cr", "Cr", "Cr", "Cr", "Cr", "Cr"], "cartesian_positions_angstrom": [[-3.788, 10.925, -15.023], [-2.34, 6.785, -15.016], [-1.289, 4.003, -15.044], [-1.862, 9.532, -15.027], [2.106, 6.759, -14.992], [0.152, 8.147, -14.993], [-5.278, 6.779, -15.023], [1.641, 3.991, -14.964], [0.113, 2.022, -13.811], [-3.891, 4.647, -13.769], [-3.741, 8.824, -13.676], [0.265, 6.199, -13.699], [-6.235, 5.402, -12.838], [-1.8, 5.353, -12.787], [2.749, 5.358, -12.559], [-1.426, 8.132, -12.501], [0.359, 4.097, -12.556], [-2.112, 2.664, -12.42], [-3.868, 6.664, -12.495], [-5.724, 8.053, -12.462], [-3.815, 4.291, -11.369], [0.302, 1.751, -11.352], [-3.797, 8.873, -11.233], [0.277, 6.282, -11.135], [-0.48, 3.864, -10.307], [-2.008, 7.316, -9.968], [-1.708, 1.508, -9.921], [-3.91, 10.93, -9.958], [-5.622, 7.188, -9.895], [-3.776, 5.712, -9.595], [-1.963, 2.631, -7.814], [-0.026, 4.021, -7.84], [-1.907, 8.431, -7.833], [2.056, 2.85, -7.818], [-3.86, 9.832, -7.8], [-3.817, 4.174, -7.752], [-3.884, 5.573, -5.835], [-7.812, 5.604, -5.836], [-0.033, 5.52, -5.92], [-1.94, 6.97, -5.908], [-5.835, 6.964, -5.885], [1.928, 6.873, -5.838], [-1.96, 8.317, -3.921], [-5.881, 8.317, -3.921], [-1.96, 2.772, -3.921], [-3.921, 4.158, -3.921], [-3.921, 9.703, -3.921], [0.0, 4.158, -3.921], [-3.921, 5.545, -1.96], [0.0, 0.0, -1.96], [0.0, 5.545, -1.96], [-1.96, 6.931, -1.96], [-5.881, 6.931, -1.96], [1.96, 6.931, -1.96], [-1.96, 8.317, 0.0], [-5.881, 8.317, 0.0], [-1.96, 2.772, 0.0], [-3.921, 4.158, 0.0], [-3.921, 9.703, 0.0], [0.0, 4.158, 0.0], [-3.921, 5.545, 1.96], [-7.841, 5.545, 1.96], [0.0, 5.545, 1.96], [-1.96, 6.931, 1.96], [-5.881, 6.931, 1.96], [1.96, 6.931, 1.96], [-1.96, 8.317, 3.921], [1.96, 2.772, 3.921], [-1.96, 2.772, 3.921], [-3.921, 4.158, 3.921], [-3.921, 9.703, 3.921], [0.0, 4.158, 3.921], [-3.917, 5.548, 5.907], [-7.855, 5.552, 5.871], [-0.005, 5.532, 5.908], [-1.951, 6.938, 5.883], [-5.885, 6.92, 5.854], [1.947, 6.932, 5.871], [-5.868, 8.297, 7.792], [-1.976, 8.38, 7.798], [-1.988, 2.793, 7.81], [-3.946, 9.72, 7.817], [-0.002, 4.11, 7.868], [-3.924, 4.205, 7.924], [1.923, 6.901, 9.637], [-5.884, 6.896, 9.724], [-1.988, 7.024, 9.742], [-3.957, 11.013, 9.896], [-0.013, 5.559, 9.883], [-3.904, 5.565, 9.964], [1.807, 2.975, 11.472], [-2.254, 2.501, 11.702], [-1.726, 8.172, 11.829], [2.532, 5.297, 11.93], [-3.979, 4.897, 12.364], [-0.155, 5.634, 12.482], [-4.014, 8.709, 12.671], [-0.06, 1.918, 12.718], [-0.085, 8.05, 13.636], [-2.01, 9.572, 13.771], [-5.507, 6.709, 13.843], [-4.041, 10.854, 13.823], [1.76, 6.643, 13.886], [-1.621, 3.892, 13.852], [-2.521, 6.684, 13.892], [1.369, 3.898, 13.951], [-4.076, 4.562, 14.986], [-0.107, 5.995, 15.077], [-4.018, 8.741, 15.109], [-0.137, 1.824, 15.137], [-1.576, 8.095, 16.248], [-6.508, 5.291, 16.287], [-2.594, 2.519, 16.295], [-4.048, 6.671, 16.305], [2.324, 5.293, 16.352], [-2.101, 5.297, 16.288], [-6.004, 8.049, 16.346], [-0.15, 3.914, 16.349], [-0.143, 1.826, 17.587], [-4.054, 4.618, 17.517], [-0.136, 5.98, 17.55], [-4.05, 8.762, 17.563], [-5.517, 6.677, 18.805], [-1.623, 3.916, 18.798], [1.333, 3.904, 18.83], [-2.581, 6.685, 18.777], [1.812, 6.691, 18.816], [-2.083, 9.448, 18.788], [-0.146, 8.076, 18.786], [-4.043, 10.836, 18.813], [-0.136, 5.981, 20.048], [-4.054, 8.76, 20.048], [-4.063, 4.6, 20.041], [-0.132, 1.839, 20.071], [2.315, 5.292, 21.302], [-1.608, 8.064, 21.299], [-2.594, 2.523, 21.297], [-6.501, 5.289, 21.297], [-2.094, 5.304, 21.295], [-5.999, 8.063, 21.308], [-4.039, 6.678, 21.301], [-0.148, 3.904, 21.314], [-4.05, 4.614, 22.542], [-0.135, 1.806, 22.568], [-4.048, 8.772, 22.55], [-0.131, 5.972, 22.553]]}}], "notes_on_the_results": {"notes": ["in its cell the two crystals have mixed, so the interface isn't abrupt: the barrier there is that of the mixed layer found, and not of the contact's own crystal and face, and the interface energy includes the heat of that reaction, as far as this thin cell and short search let it go"]}, "run_times": ["structure search with the learned potential PET-MAD, 2 runs (146 atoms): 842 to 933 s each on 16 vCPUs (AMD EPYC).", "r²SCAN relaxation in our DFT code (146 atoms): 150 s on 16 vCPUs (AMD EPYC).", "r²SCAN single point in our DFT code (146 atoms): 1,019 s on 16 vCPUs (AMD EPYC)."]}